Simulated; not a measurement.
{"formula": "Ba2TiO4", "space_group": "P2_1/c", "property": "band gap", "method": {"name": "HSE06, without phonons or spin–orbit coupling, but for the values that name the coupling", "program": "dft", "known_error": "In our tests on 35 oxides of early transition metals to which it gave over 4 eV, HSE06's gap was always wider than the measured one, mostly an edge of absorption, by 1.0 eV on average."}, "notes": ["Coordinates of k are in the reciprocal axes of the conventional cell."], "values": {"band_gap_eV": 5.74, "gap_type": "indirect", "valence_top_at": "zone-boundary point k = (0.5, 0, 0)", "conduction_bottom_at": "Γ", "least_direct_gap_eV": 5.86, "least_direct_gap_at": "Γ", "band_gap_with_spin_orbit_eV": 5.74}, "structure": {"cell": {"a": 6.147, "b": 7.682, "c": 11.873, "beta": 117.45}, "sites": [["Ba", "4e", 0.0252, -0.0011, 0.3007], ["Ba", "4e", 0.3069, 0.1595, 0.0744], ["Ti", "4e", 0.3434, 0.72, 0.0828], ["O", "4e", 0.1425, 0.6754, 0.6375], ["O", "4e", 0.2591, 0.6813, 0.428], ["O", "4e", 0.2791, 0.0091, 0.5656], ["O", "4e", 0.3336, 0.2397, 0.8116]], "relaxed_in": "r²SCAN", "starting_structure": "a measured one from the Crystallography Open Database"}, "ground_state": {"method": "r²SCAN", "program": "dft", "energy_above_hull_meV_per_atom": 0, "band_gap_eV": 4.8, "magnetic_order": "none"}, "notes_on_the_results": {"notes": ["Spin–orbit coupling doesn't change the gap in r²SCAN on this structure, and so is taken not to change HSE06's."]}, "run_times": {"this_property": ["HSE06 single point with band energies (28 atoms, 12 k-points, bands at 2 k-points): 3.5 min on 16 vCPUs (AMD EPYC).", "r²SCAN+SOC single point with band energies (28 atoms, 24 k-points, with a search for the band edges): 50 min on 16 vCPUs (AMD EPYC).", "Together these used 14 vCPU-hours.", "Of these, the runs added for a study of the band edges with spin–orbit coupling used 13 vCPU-hours."]}}